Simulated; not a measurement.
{"formula": "BiS2", "space_group": "C2/m", "property": "self-trapping of a carrier as a small polaron", "of": {"carrier": "electron"}, "method": {"name": "r²SCAN+rVV10 supercell at one k-point, searched from several distortions in PBEsol, with the carrier's self-interaction avoided by taking its energy from an orbital of the distorted, neutral cell and its forces from a run with a twentieth of it, and corrected for the cell's size", "program": "VASP 6.6.1, with our DFT code for the permittivities, and pydefect 0.10.1 for the correction", "known_error": "In 34 cases in oxides and halides, of which only three were free holes, it agreed with measurement on whether a carrier traps itself."}, "notes": ["A starting distortion around a single atom was calculated for Bi, and for no other element.", "The values leave out spin–orbit coupling.", "The remaining notes are on the crystal's structure and ground state.", "Without spin–orbit coupling, the gap in r²SCAN+rVV10 of a compound of Pb, Bi or Po can be far wider than the real one, as it is in PbTe and Bi₂Te₃.", "With spin–orbit coupling a gap in r²SCAN+rVV10 is usually too narrow, so it needn't be nearer the real one than the gap without."], "values": {"trapping_energy_eV": 0.0}, "structure": {"cell": {"a": 15.835, "b": 4.021, "c": 11.403, "beta": 127.46}, "sites": [["Bi", "4i", 0.1053, 0, 0.3844], ["Bi", "4i", 0.203, 0, 0.1047], ["S", "4i", 0.1565, 0, 0.8409], ["S", "4i", 0.2866, 0, 0.6509], ["S", "4i", 0.4229, 0, 0.4653], ["S", "4i", 0.4642, 0, 0.052]], "relaxed_in": "r²SCAN+rVV10", "starting_structure": "a calculated one from the Materials Project"}, "ground_state": {"method": "r²SCAN+rVV10", "program": "our DFT code", "energy_above_hull_meV_per_atom": 11, "magnetic_order": "none"}, "notes_on_the_results": {"notes": ["The supercell has 48 atoms, and its images lie 10.0 Å apart. In that cell, at one mean-value k-point, away from Γ, VASP relaxed five starting distortions with PBEsol, and then with r²SCAN+rVV10 the lowest that stayed localised and the likeliest that didn't. In r²SCAN+rVV10, at that k-point, the undistorted cell's lowest empty orbital is 68% on Bi and 32% on S, counting only what lies within spheres about the atoms, which would miss much of it if it is s-like. The electron's level is the energy of the lowest empty orbital of the distorted, neutral cell.", "A localised electron is only metastable, and costs 0.02 eV more than a free one at the conduction-band bottom. So the trapping energy is given as 0, though that cost is within this method's error. Its level lies 1.01 eV below that edge, and the distortion costs 1.03 eV.", "The carrier is shared by two S that were already bonded, and hold 33% of its orbital each. Their bond lengthens from 2.04 to 2.47 Å. The first S's 2 bonds to Bi, of 2.85 Å, shorten by 0.14 Å.", "These energies already include pydefect's correction for the cell's small size, mostly for the ions' polarisation beyond it. It lowers the electron's energy by 0.13 eV and deepens its level by 0.24 eV, but those parts depend on the supercell, and only the totals belong to the crystal. The correction uses a high-frequency permittivity of 9.3 to 13.3 by axis, and a static permittivity of 18 to 112 by axis."]}, "run_times": {"this_property": ["Our DFT code, r²SCAN single point, 2 runs (12 atoms): 6 s (40 k-points) and 11 s (135 k-points) on 4 vCPUs.", "Our DFT code, r²SCAN single point with band energies, 3 runs (12 atoms, 40 k-points): from 6 s (bands at 63 k-points) to 8 s (bands at 87 k-points) on 16 vCPUs (AMD EPYC), summing to 21 s.", "Our DFT code, r²SCAN single point with band energies (12 atoms, 40 k-points, bands at 26 k-points): 11 s on 4 vCPUs (AMD EPYC).", "Our DFT code, r²SCAN DFPT Γ-point phonons, permittivity and Born charges with their ground state (12 atoms, 60 k-points, further k-points of its own for the field's response): 75 s on 16 vCPUs (AMD EPYC).", "Our DFT code, r²SCAN DFPT Γ-point phonons with their ground state (12 atoms, 240 k-points): 70 s on 16 vCPUs (AMD EPYC).", "pydefect, finite-size charge corrections, 2 runs: 3 s each on 4 vCPUs (Intel Xeon)."]}}